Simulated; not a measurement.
{"property": "capture of carriers at a defect's level", "host": "wurtzite AlN", "formula": "AlN", "space_group": "P6_3mc", "defect": "S on a site of N next to a vacancy of N", "symbol": "S_N–v_N", "level": "(-1/-2)", "series": ["Capture at the levels of S_N–v_N in wurtzite AlN", "Capture at the (-1/-2) level of S_N in wurtzite AlN, alone and with a neighbouring defect", "Capture at the (-1/-2) level of v_N in wurtzite AlN, alone and with a neighbouring defect"], "method": "Every value is calculated by DFT, and not measured, in our plane-wave PAW DFT code. Each is under its method's name: the screened hybrid HSE06; DD-r²SCAN, which is r²SCAN with a share of 1/ε∞ = 0.236 of unscreened exact exchange; the middle-range hybrid HISS; or plain r²SCAN, whose gap is too narrow. The cell has 160 sites, on r²SCAN's lattice, with one mean-value k-point and smooth cutoffs centred on 480 eV (HSE06 and HISS) and 510 eV (DD-r²SCAN and r²SCAN). Each charge's start came from a search of many sites, shapes and spins in r²SCAN and HSE06, on an earlier build. HSE06 relaxed those starts. To find two states that a downhill path joins, one charge's structure is then given the other charge and relaxed. Each method relaxed both states at those spins, and followed each along the line through the minima, with closed shells kept unpolarised. Lower electronic states were searched for at both minima's structures, and not at the other points. The points take a looser SCF tolerance than the default, which moved a test's energy by under 0.2 meV. Where the carrier leaves its orbital on the defect, the difference of the two curves is extended as a straight line. Levels have Kumagai and Oba's correction (Phys. Rev. B 89, 195205), and count from that method's own band edges. The ions beyond the cell are added, as a second vibration that a point charge displaces, to the relaxation energies, Huang–Rhys factors, light, barriers and cross-sections. Cross-sections follow Alkauskas, Yan and Van de Walle (Phys. Rev. B 90, 075202), on each method's anharmonic curves. All take HSE06's electron–phonon coupling with the bands within 26 meV of the edge, uncorrected for the cell's charge, and a point charge's Sommerfeld factor at HSE06's harmonic mean mass. That analysis is by our own code. There is no spin–orbit coupling, dispersion term, vibrational entropy or narrowing of the gap by vibrations.", "lab_check": {"result": "This kind missed most of the marks that were set before it was compared with measurements. Only its levels passed. The figures are HSE06's, mostly for Si, Ge and GaN, and no gate oxide or silicon nitride was checked.", "levels": "Passed in HSE06 and DD-r²SCAN, and missed in the other two. 55 of 57 were found, and missed by 0.13 eV on average (10% of the gap), and by up to 0.67. DD-r²SCAN's missed by 0.13, HISS's by 0.18 and r²SCAN's by 0.28. Differences within a host missed by 0.14 eV, which is 90% of their mean size, though those over 0.2 eV had the right sign in 93% of pairs. The only three in oxides (Ga₂O₃ and ZnO) were all about 0.4 eV too shallow (34 to 71% of their depth). HSE06's gaps of GaN and AlN are 8% too narrow, and the other hybrids' 5 to 16% too wide. Oxides' gaps may be further off.", "relaxation_energies": "Missed. 20 were too large by 0.17 eV on average (53% of the measured mean), as an offset and not a factor, and the other hybrids' were larger still. In GaN about 0.07 eV of that comes from how the measured ones are defined. Changes within a host were good to 28%, and those over 0.1 eV had the right sign in 96% of pairs. Ten phonon energies were 37% too low, largely as they leave out the ions beyond the cell.", "light": "Missed. All 16 energies were too low, by 0.45 eV on average (17%; DD-r²SCAN's missed by 12% and HISS's by 11%) and by up to 1.3 in ZnO, though changes over 0.2 eV within a host all had the right sign. Ten widths in GaN were within 11% on average, but their order was unreliable.", "cross_sections": "Missed badly. 30 of 44 got a value. The 16 that release under three times their relaxation energy were off by a median factor of 10, and by up to 10⁵. The other 14 were off by a median factor of about 6,000, and by up to 10¹⁰ or more, nearly all too low, as were all 7 at attractive centres.", "barriers": "Missed. The cross-sections' own had a value for only 11, which missed by 0.02 eV on average, or as much as their size. Of the 16 classical barriers on the curves, 8 were under 0.1 eV, and the rest were 0.12 to 2.3 eV. So a high barrier or a small cross-section here doesn't show that the real capture is slow."}, "known_error": "A random sample, of 69 levels of 25 defects, was repeated in HSE06 in a cell about twice as large, at one k-point. In gaps over 2 eV the levels moved by 0.3% of the gap on average, the relaxation energies by 1.5% of their mean and the barriers by 5% of theirs. In narrower gaps those were 1.3%, 7% and 27%, the last mostly in a few cases. Cross-sections typically moved under twofold, but at worst by over 10⁵ (in Ge). By the later, fuller set of those repeats, about one in nine distances between the minima, and one in seven Huang–Rhys factors, moved by 10% or more. Searching 26 crossings in all coordinates changed their barriers by about 20% of their mean, and lowered 5 by over 0.1 eV. In a small cell, VASP's HSE06 repeated 172 sums of the two relaxation energies to 0.3% of their mean in the wider gaps, and to 0.5% in the narrower. In one more it ended in another electronic state, and was 55% higher. A barrier that rests on an extended curve is rough. Searching 61 defects again, with three times the random moves, found a lower state at 7 of their 183 stable charges (4%).", "definitions": "Q is the mass-weighted distance along the straight line from the higher charge's minimum (x = 0) to the lower's (x = 1). A charge's relaxation energy is its energy at the other's structure above its own minimum. Its phonon energy is from the cell's curvature along Q about that minimum, and its Huang–Rhys factor counts the phonons in its relaxation. A barrier on the curves is the least classical energy at which the two states meet, with the carrier at its band's edge. Tunnelling or a crossing off the line can make a real activation energy far lower, and a repulsive centre's field adds to it. Marcus's is (released − λ)²/4λ, for the mean relaxation energy λ, where the two are within twofold. A capture is inverted if it releases more than the final charge's relaxation energy. Light's energies are vertical ones, between the level and that band's edge. They're given where they lie in the gap and both charges keep the carrier on the defect, and don't show that it glows. A width is at half height, for a Gaussian. It takes one vibration along the line for all those in the cell, and so is narrower than they would give wherever soft and stiff ones both take part. A cross-section is for direct capture by many phonons alone, into one final structure, and is the coefficient over √(3kT/m), with the density-of-states mass. It leaves out capture through excited or hydrogen-like states, other vibrations, Auger capture and light, so a real one can be far larger. The carrier is taken to be in its band, though many oxides trap holes by themselves. A host's atom between the sites, with an empty site beside it, has sometimes just swung aside by about 1 Å, with its bonds whole. A small v is a vacancy.", "band_gap_eV": {"HSE06": 5.59, "DD-r²SCAN": 6.65, "HISS": 6.62, "r²SCAN": 4.91}, "level_above_valence_band_eV": {"HSE06": 5.33, "DD-r²SCAN": 5.99, "HISS": 5.95, "r²SCAN": 4.84}, "distance_between_the_minima_u½Å": {"HSE06": 1.5, "DD-r²SCAN": 1.52, "HISS": 1.56, "r²SCAN": 1.47}, "longest_move_of_an_atom_Å": {"HSE06": 0.15, "DD-r²SCAN": 0.16, "HISS": 0.17, "r²SCAN": 0.15}, "part_of_each_relaxation_energy_from_ions_beyond_the_cell_eV": 0.2, "states": [{"charge": -1, "net_spin_μB": 1, "structure_in_HSE06": "One S lies on a 4-fold site of N, with 4 Al at 2.21 to 2.33 Å. A 4-fold site of N is empty, 3.01 Å from the S. Of the host's other atoms, these have drawn together: Al–Al from 3.11 to 2.45 Å.", "relaxation_energy_eV": {"HSE06": 0.73, "DD-r²SCAN": 0.77, "HISS": 0.8, "r²SCAN": 0.72}, "phonon_energy_meV": {"HSE06": 44, "DD-r²SCAN": 46, "HISS": 46, "r²SCAN": 45}, "Huang_Rhys_factor": {"HSE06": 14.0, "DD-r²SCAN": 14.0, "HISS": 15.0, "r²SCAN": 13.0}}, {"charge": -2, "net_spin_μB": 0, "structure_in_HSE06": "One S lies on a 4-fold site of N, with 4 Al at 2.20 to 2.34 Å. A 4-fold site of N is empty, 3.03 Å from the S. Of the host's other atoms, these have drawn together: Al–Al from 3.11 to 2.39 Å.", "relaxation_energy_eV": {"HSE06": 0.71, "DD-r²SCAN": 0.75, "HISS": 0.78, "r²SCAN": 0.69}, "phonon_energy_meV": {"HSE06": 45, "DD-r²SCAN": 46, "HISS": 46, "r²SCAN": 45}, "Huang_Rhys_factor": {"HSE06": 13.0, "DD-r²SCAN": 14.0, "HISS": 14.0, "r²SCAN": 13.0}}], "electron_capture": {"reaction": "S_N–v_N(-1) + e⁻ → S_N–v_N(-2)", "centre": "repulsive", "energy_released_eV": {"HSE06": 0.26, "DD-r²SCAN": 0.66, "HISS": 0.66, "r²SCAN": 0.07}, "barrier_on_the_curves_eV": {"HSE06": 0.07, "DD-r²SCAN": 0.0, "HISS": 0.0}, "Marcus's_barrier_eV": {"HSE06": 0.07, "DD-r²SCAN": 0.0, "HISS": 0.0, "r²SCAN": 0.14}, "absorbed_light_that_frees_the_carrier_eV": {"HSE06": 0.99, "DD-r²SCAN": 1.43, "HISS": 1.46, "r²SCAN": 0.79}, "doubts_on_the_cross_section": "With the coupling at S_N–v_N(-1) instead, HSE06 gives 1.4e-18 cm².", "direct_multiphonon_cross_section_at_300_K_cm²": {"HSE06": 4e-20, "DD-r²SCAN": 4.9e-19, "HISS": 4.8e-19, "r²SCAN": 2e-21}, "its_range_among_the_hybrids_in_decades": 1.1, "in_HSE06": {"coupling_eV_per_u½Å": 0.0049, "coupling_taken_at": "S_N–v_N(-2)", "Sommerfeld_factor_at_300_K": 0.0077, "coefficient_at_300_K_cm³_per_s": 8.5e-13, "cross_section_cm²": {"150 K": 6.5e-21, "450 K": 1e-19}, "its_activation_energy_near_300_K_eV": 0.06}}, "hole_capture": {"reaction": "S_N–v_N(-2) + h⁺ → S_N–v_N(-1)", "centre": "attractive", "energy_released_eV": {"HSE06": 5.33, "DD-r²SCAN": 5.99, "HISS": 5.95, "r²SCAN": 4.84}, "barrier_rests_on_an_extended_curve_in": "HSE06, DD-r²SCAN, HISS and r²SCAN", "barrier_on_the_curves_eV": {"HSE06": "over 2.5", "DD-r²SCAN": "over 2.5", "HISS": "over 2.5", "r²SCAN": "over 2.5"}, "Marcus's_barrier_eV": {"HSE06": "over 2.5", "DD-r²SCAN": "over 2.5", "HISS": "over 2.5", "r²SCAN": "over 2.5"}, "emitted_light_eV": {"HSE06": 4.6, "DD-r²SCAN": 5.22, "HISS": 5.16, "r²SCAN": 4.11}, "its_width_at_0_K_eV": {"HSE06": 0.49, "DD-r²SCAN": 0.49, "HISS": 0.5, "r²SCAN": 0.49}, "doubts_on_the_cross_section": "In HSE06 the capture releases over three times its relaxation energy, where one vibration gives far too little, and other routes usually take over. An attractive centre often captures much faster through its hydrogen-like states.", "direct_multiphonon_cross_section_at_300_K_cm²": {"HSE06": "under 1e-24", "DD-r²SCAN": "under 1e-24", "HISS": "under 1e-24", "r²SCAN": "under 1e-24"}, "in_HSE06": {"coupling_eV_per_u½Å": 0.022, "coupling_taken_at": "S_N–v_N(-1)", "Sommerfeld_factor_at_300_K": 32.0}}, "agreement_between_methods": {"the_level_lies": {"in the gap's upper half": "HSE06, DD-r²SCAN, HISS and r²SCAN"}, "the_lower_barrier_on_the_curves_is": {"the electron's": "HSE06, DD-r²SCAN, HISS and r²SCAN"}, "the_electron's_capture_is": {"not inverted": "HSE06, DD-r²SCAN, HISS and r²SCAN"}, "the_hole's_capture_is": {"inverted": "HSE06, DD-r²SCAN, HISS and r²SCAN"}, "range_of_λ_among_the_hybrids_as_percent_of_its_mean": 9}, "atoms_in_HSE06": {"orbital_that_takes_the_carrier": "By Löwdin's projections at x = 0.5 and one k-point, which can make like atoms differ, it has 20% on Al2 (mostly p), 17% on Al1 (mostly p), 15% on Al3 (mostly p), 6% on Al4 (mostly p) and 5% on N3 (mostly p), and 4% on the half of the atoms that is furthest from the defect.", "bonds_and_near_distances_that_change_most_Å_from_-1_to_-2": ["Al3–Al1 2.800 → 2.623", "Al2–Al1 2.820 → 2.666", "Al1–N2 2.003 → 2.115", "Al3–Al2 2.907 → 3.009", "N1–Al1 1.968 → 2.065", "Al8–N5 1.955 → 2.026", "Al3–Al4 3.163 → 3.095", "Al4–Al1 2.448 → 2.386", "Al3–N4 1.946 → 1.994"], "shortest_distances_between_a_vacancy's_neighbours_Å": ["Al–Al 2.45 → 2.39 (3.11 in the perfect crystal)", "Al–Al 2.80 → 2.62 (3.07 in the perfect crystal)", "Al–Al 2.82 → 2.67 (3.11 in the perfect crystal)", "Al–Al 2.91 → 3.01 (3.07 in the perfect crystal)", "Al–Al 3.16 → 3.09 (3.07 in the perfect crystal)", "Al–Al 3.15 → 3.12 (3.11 in the perfect crystal)"], "columns": "atom | place at x = 0, in Å from the defect's middle | move to x = 1, in Å | moments at x = 0 and 1, in μB | Bader charges likewise", "nearest_atoms": ["S1 | 1.50 0.02 -0.01 | 0.02 0.01 0.00 | 0.02 0.00 | -1.75 -1.77", "Al1 | -0.54 0.94 0.64 | -0.06 -0.10 -0.09 | 0.17 0.00 | 2.01 2.07", "Al2 | -1.43 -1.73 0.55 | 0.02 0.03 0.10 | 0.15 0.00 | 1.64 1.28", "Al3 | -1.43 -0.05 -1.82 | 0.00 0.09 0.02 | 0.13 0.00 | 1.52 1.24", "Al4 | -2.98 1.01 0.73 | 0.01 -0.01 -0.02 | 0.07 0.00 | 2.24 2.22", "Al5 | 1.60 -2.07 0.69 | -0.01 0.01 0.00 | 0.01 0.00 | 2.46 2.46", "Al6 | 3.37 1.00 0.69 | 0.01 0.00 0.00 | 0.00 0.00 | 2.46 2.45", "Al7 | 1.60 -0.02 -2.24 | 0.00 0.01 0.01 | 0.01 0.00 | 2.47 2.46", "Al8 | -1.55 0.00 3.02 | 0.00 -0.02 -0.09 | 0.04 0.00 | 2.47 2.46", "N1 | 0.04 2.72 0.00 | 0.02 0.01 0.01 | 0.04 0.00 | -2.50 -2.50", "N2 | 0.05 0.89 2.56 | 0.01 0.00 0.01 | 0.02 0.00 | -2.50 -2.49", "N3 | -1.50 -1.84 2.51 | 0.00 -0.07 0.09 | 0.06 0.00 | -2.51 -2.53", "N4 | -1.49 -1.85 -2.55 | 0.00 0.04 0.02 | -0.01 0.00 | -2.51 -2.50", "N5 | -1.52 -0.02 4.98 | 0.00 0.00 -0.02 | 0.00 0.00 | -2.48 -2.48"], "Bader_electrons_on_no_atom_in_the_whole_cell": [1.14, 1.21]}, "curves_in_HSE06": {"columns": "x | Q in u½Å | the cell's energy in eV above its own minimum, of S_N–v_N(-1) | of S_N–v_N(-2). Brackets mark a point that the curve leaves out, as one charge's electrons are changing their state there or before it, and a dash one that wasn't obtained.", "points": ["-2.36 | -3.55 | 2.548 | –", "-1.66 | -2.50 | 1.368 | (2.869)", "-1.07 | -1.61 | 0.592 | (1.939)", "-0.51 | -0.77 | 0.138 | 1.106", "0.00 | 0.00 | 0.000 | 0.507", "0.25 | 0.38 | 0.033 | 0.291", "0.50 | 0.75 | 0.134 | 0.132", "0.75 | 1.13 | 0.301 | 0.033", "1.00 | 1.50 | 0.529 | 0.000", "1.51 | 2.27 | (1.065) | 0.149", "2.02 | 3.04 | – | 0.612", "2.53 | 3.80 | – | 1.411", "3.05 | 4.58 | – | 2.610"]}, "host_crystal": {"primitive_cell_Å": ["3.1071 0.0000 0.0000", "-1.5536 2.6908 0.0000", "0.0000 0.0000 4.9789"], "supercell_matrix": [[-4, 0, 0], [1, -2, 2], [2, 5, 0]], "nearest_image_Å": 12.4, "means_over_directions_in_r²SCAN": {"optical_permittivity": 4.24, "static_permittivity": 8.23, "mean_longitudinal_optical_phonon_meV": 113}, "masses_of_one_band_and_valley_in_HSE06": {"electron": {"density_of_states": 0.3, "harmonic_mean": 0.3}, "hole": {"density_of_states": 1.6, "harmonic_mean": 0.64}}}, "run_times": ["HSE06 relaxation and search for lower electronic states in our DFT code, 3 runs (159 atoms): 16 to 26 s each on one H100.", "HSE06 in our DFT code: both charges' relaxations, the points of both curves, and the searches for lower electronic states (159 atoms): 142 s on one H100.", "HSE06 relaxation of the perfect supercell, and band edges in the primitive cell, in our DFT code (160 atoms): 16 s on one H200.", "HSE06 electron–phonon couplings with the band edges in our DFT code (159 atoms): 94 s on one H100.", "DD-r²SCAN in our DFT code: both charges' relaxations, the points of both curves, and the searches for lower electronic states (159 atoms): 156 s on one H100.", "DD-r²SCAN relaxation of the perfect supercell, and band edges in the primitive cell, in our DFT code (160 atoms): 17 s on one H200.", "HISS in our DFT code: both charges' relaxations, the points of both curves, and the searches for lower electronic states (159 atoms): 190 s on one H100.", "HISS relaxation of the perfect supercell, and band edges in the primitive cell, in our DFT code (160 atoms): 34 s on one H200.", "r²SCAN in our DFT code: both charges' relaxations, the points of both curves, and the searches for lower electronic states (159 atoms): 492 s on 32 vCPUs (AMD EPYC 9755).", "r²SCAN relaxation of the perfect supercell, and band edges in the primitive cell, in our DFT code (160 atoms): 12 s on one H200."]}